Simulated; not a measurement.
{"material": "amorphous Si₃₉Hf₃₇Al₂₄ oxide", "nominal_atomic_percent": {"Al": 8.33, "Hf": 12.85, "O": 65.28, "Si": 13.54}, "how_its_cells_were_made": "The learned potential PET-MAD-S 1.6 cooled 6 melts of about 101 atoms (starting temperature 4100 to 4500 K) at 90 to 98 K/ps, with its pressure corrected to DFT's, to 45% of their starting temperature, and then to 300 K in a few ps. VASP, in r²SCAN+rVV10 without spin, then relaxed each glass's atoms and volume at 0 K. Springs kept the hot anions from pairing. So fast a quench leaves more disorder than a real glass has, and the composition may really crystallise or unmix.", "cell": "Number 5 of 6. One cell's values scatter about the glass's.", "atoms_in_the_cell": {"Al": 8, "Hf": 13, "O": 66, "Si": 14}, "structure": {"method": "A learned potential's quench, last relaxed in r²SCAN+rVV10 by our DFT code.", "cubic_cell_side_angstrom": 10.82, "positions_angstrom": {"Al": [[10.5, 3.18, 7.71], [6.45, 8.04, 10.09], [2.26, 10.48, 0.73], [10.5, 8.73, 8.76], [1.37, 2.58, 0.87], [5.04, 5.83, 0.21], [9.54, 0.33, 7.37], [10.65, 0.57, 1.77]], "Hf": [[6.78, 5.19, 3.89], [7.94, 4.95, 9.4], [0.66, 5.72, 9.94], [5.15, 4.51, 6.61], [5.85, 8.26, 4.83], [8.07, 10.7, 3.94], [0.88, 4.48, 4.71], [6.59, 1.64, 8.79], [9.76, 4.2, 1.61], [2.43, 1.94, 5.96], [3.02, 3.05, 8.97], [3.75, 3.98, 3.02], [7.79, 7.6, 2.1]], "O": [[6.72, 5.23, 7.75], [7.52, 0.58, 10.18], [5.81, 4.11, 2.37], [6.42, 6.91, 0.69], [1.13, 0.69, 5.23], [8.63, 6.75, 6.45], [6.15, 9.43, 9.05], [4.88, 4.46, 4.62], [10.72, 8.02, 10.35], [6.26, 4.53, 10.69], [0.34, 10.18, 7.94], [6.24, 6.38, 5.74], [1.16, 9.04, 4.56], [3.28, 10.36, 3.58], [7.74, 0.21, 2.06], [8.23, 5.66, 2.57], [8.89, 9.41, 8.31], [9.49, 5.38, 10.64], [7.6, 8.98, 0.46], [9.77, 7.89, 2.0], [7.75, 4.12, 5.23], [2.94, 7.91, 2.85], [1.69, 10.33, 9.93], [9.52, 4.75, 7.82], [10.17, 10.76, 3.36], [0.94, 4.33, 0.7], [3.48, 3.48, 7.03], [1.56, 0.97, 1.68], [10.45, 2.32, 1.43], [4.73, 2.13, 9.15], [0.73, 3.22, 6.25], [2.44, 3.11, 4.22], [7.74, 8.69, 3.87], [10.31, 4.19, 3.49], [10.62, 7.04, 8.17], [9.61, 10.35, 5.67], [8.07, 3.23, 1.3], [6.8, 8.47, 6.77], [1.25, 6.8, 1.2], [1.17, 9.37, 1.57], [1.69, 1.97, 10.06], [3.81, 4.86, 9.72], [0.23, 5.95, 5.82], [5.86, 10.3, 4.24], [7.45, 0.27, 7.39], [2.23, 5.44, 3.36], [1.02, 4.17, 8.74], [4.11, 6.08, 7.37], [3.79, 5.73, 1.52], [5.77, 2.07, 0.74], [9.08, 2.22, 6.75], [2.25, 1.29, 7.86], [7.47, 7.11, 8.85], [2.2, 6.83, 9.26], [7.87, 3.06, 9.21], [3.95, 0.12, 0.82], [9.77, 10.56, 0.51], [4.78, 7.13, 9.78], [10.52, 1.52, 8.52], [3.3, 2.84, 1.28], [6.39, 2.73, 6.88], [4.18, 1.11, 5.52], [6.01, 7.0, 3.29], [3.88, 8.42, 5.15], [7.56, 1.58, 4.72], [4.65, 1.63, 3.01]], "Si": [[2.52, 6.53, 2.18], [6.54, 3.43, 1.06], [7.16, 6.78, 7.16], [2.75, 8.92, 4.11], [7.3, 9.56, 7.96], [10.0, 6.13, 7.0], [8.15, 10.55, 0.54], [1.13, 0.62, 8.9], [3.65, 6.32, 8.88], [4.37, 1.54, 1.36], [4.53, 0.43, 4.14], [0.17, 10.35, 4.75], [7.74, 2.64, 5.91], [0.23, 8.18, 1.09]]}}, "density": {"method": "The volume that VASP's r²SCAN+rVV10 gave after the learned potential's quench.", "known_error": "It was 4% from the measured density (root mean square) in 45 oxide glasses and dense films.", "g_per_cm3": 5.22}, "thermal_conductivity": {"method": "Calculated by the harmonic theory of Allen and Feldman, in r²SCAN+rVV10 without spin, by our plane-wave PAW DFT code. That relaxed the cell's atoms again at its volume, to 0.003 eV/Å, and found its force constants by perturbation theory, at 500 eV and Γ. They were interpolated to 4×4×4 wavevectors, with the long-ranged forces of the Born charges. A mode's diffusivity sums its couplings to the others by the heat flux, and we gave that sum's delta function a Gaussian's standard deviation of 1.4 meV, which is four spacings of the lower half of the modes. The modes have Bose–Einstein statistics, and the structure is frozen at every temperature. Anharmonicity, the long free paths of sound waves, any electrons' heat and a film's interfaces are left out.", "known_error": "It usually reads low, and it failed its check on films. For about 55 bulk oxide glasses at room temperature, it gave a median 0.8 of the measured value, and 0.65 to 1.1 for eight in ten. About a quarter of those were measured as diffusivities, which we multiplied by our own heat capacities. For 19 oxide and nitride films the median was 0.8 too, but that range was 0.5 to 1.6, and it predicted the changes between one laboratory's films no better than assuming none. In–Zn and In–Ga–Zn oxides read 0.45 to 0.75, and no oxide of Hf or Zr could be checked. Other temperatures are nearly unchecked, and the cold values can be much lower still, as Si₃N₄'s was at 100 K.", "at_300_k_w_per_m_k": 0.712, "along_x_y_and_z_at_300_k_w_per_m_k": [0.72, 0.733, 0.684], "by_temperature_w_per_m_k": {"100 K": 0.327, "150 K": 0.466, "200 K": 0.572, "250 K": 0.652, "300 K": 0.712, "400 K": 0.793, "500 K": 0.842, "600 K": 0.873}}, "dielectric_response": {"method": "Perturbation theory in r²SCAN+rVV10 by our DFT code, on a shifted 2×2×2 mesh, with the ions' part from the harmonic modes at Γ. One soft mode can dominate that part in a cell.", "known_error": "These weren't themselves checked against measurements. In 356 oxide cells both constants were a median 2% above those of a method in VASP, whose static constant erred by about 25% against measured oxides. That one was 1.6 to 1.8 times too high for five of nine films with much La or Zr, and only 0.4 to 0.6 of the four highest measured constants, those of Nb₂O₅, SrTa₂O₆, LaLuO₃ and a bismuth borate.", "electronic_dielectric_constant": 3.1, "static_dielectric_constant": 9.28, "mean_born_charges_e": {"Al": 2.94, "Hf": 4.62, "O": -1.99, "Si": 3.43}}, "run_times": ["r²SCAN+rVV10 relaxation, perturbation theory with a field and Allen–Feldman sums in our DFT code (101 atoms): 610 s on 16 vCPUs (AMD EPYC)."]}